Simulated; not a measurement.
{"material": "amorphous SiO₂/largely crystalline HfO₂ with an oxide layer of 75% Ta and 25% Al", "family": "dipole layers between amorphous silica and largely crystalline hafnia", "design": {"dopant": "Al", "codopant": "Ta", "share": 75}, "added_cations_1e14_per_cm2": {"Al": 1.81, "Ta": 5.44}, "method": "Learned potentials made this structure. NEP89 quenched the two films, and PET-MAD relaxed them, and then, with every mass set to 25 u, melted the middle of the stack at 5000 K, held it at 3200 K for 4.5 ps, cooled it to 1400 K in 9 ps and then to 100 K, and relaxed it. r²SCAN at 500 eV (PAW, Γ point, dipole correction) then relaxed it for up to 12 steps, towards 0.12 eV/Å. Atoms tagged 0 stayed where the potentials put them, and those tagged 2 moved as one body. The undoped stacks' and crystalline oxides' values were calculated beforehand in the DFT code, with the same PAW files. A threshold shift is the vacuum step of a blank, which is the same stack with a layer of HfO₂, less this stack's.", "check_against_measurements": "This method missed its check: for six elements, differences between mean shifts were 0.32 V off, where 0.25 was allowed and predicting no change gives 0.44. That supports a large change's direction, and not its size. The other quantities are unchecked. Measured with Al alone, in other stacks: +40 mV for each 10¹⁴/cm² (Suarez-Segovia et al., IEEE Electron Device Letters), and +0.12 V for 0.56 nm of its oxide (Zheng et al., IEEE Transactions on Electron Devices, 2022).", "limits": "There is no silicon channel, gate metal or fixed charge, and the layer was put at the interface by hand. The potentials have no explicit long-range electrostatics. PET-MAD's energies favour large dipoles more than r²SCAN's do, so it probably exaggerates differences between layers. The slab's free faces can set its gap. The melt's height is fixed by an assumed volume for each oxide, which the added thickness mostly repeats.", "note": "This is one small glass. Its step scatters from glass to glass by 0.6 to 1.2 V, depending on the layer, so only the mean of many is a prediction. A state's shares are as the DFT code divides it among the atoms, and another division would give other shares.", "zero_of_the_shifts": "The blank only adds HfO₂ to HfO₂, which should shift nothing, yet its vacuum step lies 0.26 ± 0.05 V from that of the stack with no layer, for an unknown cause. So the zero of these shifts is unsure by about that much, and those from the blank were mostly more negative than the measured ones.", "threshold_shift_of_all_cells_V": {"mean": 0.017, "standard_error": 0.079, "cells": 126, "mean_from_the_stack_with_no_layer": 0.278}, "r2SCAN": {"vacuum_step_hafnia_less_silica_eV": -1.916, "slab_gap_eV": 3.857, "highest_filled_state_shares": {"O": 0.96, "Si": 0.01, "Hf": 0.01, "Ta": 0.01, "Al": 0.01}, "lowest_empty_state_shares": {"O": 0.37, "Si": 0.0, "Hf": 0.29, "Ta": 0.34, "Al": 0.0}, "threshold_shift_V": 0.94, "largest_force_left_eV_per_angstrom": 0.468, "dopants": {"Al": {"effective_coordination_number": 3.96, "oxygen_bond_angstrom": 1.761, "share_of_its_oxygens_on_Si": 0.29, "share_of_its_oxygens_on_Hf": 0.43}, "Ta": {"effective_coordination_number": 4.66, "oxygen_bond_angstrom": 1.903, "share_of_its_oxygens_on_Si": 0.24, "share_of_its_oxygens_on_Hf": 0.48}}, "Si_O_Si_bridges": 44, "oxygens_on_one_Si": 8, "O_O_bonds": 0}, "structure_from_the_learned_potentials": {"cell_angstrom": [10.5, 10.5, 30.0], "elements": "O O O O O O Si O Si Si Si O O O O O Si Si Si O O O O O O Si Si Si O O O Si O O O O Si O O O O Si O O O O Si Si O O Si Si O O Si O O O O O Si Si Si Si O O O Si O O O Si O O Hf O O Hf O Hf O O O Hf O Hf O O O O Hf O Hf Hf Hf Hf O O O O O O Hf O O O Hf O Hf O O O O Hf O O Hf Hf O O O Hf O O Hf O Hf O O O Hf Hf O O O Hf Hf O O O O Hf O O O Ta O Al O O O O Ta O O Ta O O O O O O Al O Ta O Ta O Ta O", "tags": "10111001101101000101001001100010000101111001000010001111001111100101010121112212222122111221211121121122211112112222121221122112211122122111222111111111111111111111111111", "positions_angstrom": [[7.98, 2.765, 9.891], [5.072, 6.774, 6.755], [5.372, 6.35, 10.298], [7.604, 4.623, 11.651], [6.789, 4.271, 14.845], [7.881, 7.636, 6.418], [1.552, 8.604, 6.76], [6.124, 8.549, 11.14], [4.448, 5.087, 9.974], [4.148, 9.952, 6.592], [10.16, 10.176, 12.698], [3.318, 4.904, 11.13], [2.979, 3.093, 6.662], [0.907, 0.627, 12.183], [3.766, 5.393, 8.484], [9.77, 1.144, 8.849], [4.413, 2.364, 6.893], [6.01, 8.878, 12.702], [8.202, 1.289, 9.253], [5.519, 3.847, 10.129], [1.189, 4.68, 8.244], [5.832, 3.13, 6.585], [1.93, 8.394, 12.2], [2.469, 7.542, 7.624], [9.342, 5.638, 5.696], [0.08, 5.399, 13.673], [2.512, 1.069, 12.018], [9.357, 4.074, 6.143], [6.7, 7.83, 8.609], [0.802, 9.751, 7.624], [0.864, 6.911, 10.149], [0.252, 5.694, 9.105], [4.373, 0.968, 6.045], [9.897, 6.681, 8.104], [2.63, 5.498, 6.162], [8.055, 6.874, 10.552], [3.447, 0.871, 9.046], [8.835, 0.632, 12.643], [0.97, 9.64, 9.995], [6.694, 2.249, 12.005], [8.698, 2.272, 18.668], [7.42, 2.819, 6.865], [1.883, 1.278, 8.863], [1.528, 4.916, 13.155], [0.444, 3.66, 6.055], [4.423, 2.023, 8.482], [1.805, 4.212, 6.787], [0.62, 0.262, 8.863], [7.094, 8.142, 13.642], [3.784, 10.035, 8.185], [9.432, 7.019, 6.564], [6.34, 7.835, 7.032], [6.281, 10.455, 12.752], [9.785, 4.889, 10.113], [6.581, 7.387, 10.144], [9.678, 6.003, 12.486], [8.34, 2.939, 5.457], [7.462, 1.465, 7.798], [3.236, 0.291, 13.193], [3.435, 0.723, 10.674], [6.887, 3.4, 10.89], [8.798, 5.602, 11.199], [2.876, 4.204, 12.55], [3.541, 6.37, 7.21], [8.438, 3.956, 7.541], [7.602, 0.287, 10.362], [2.795, 9.296, 5.887], [7.377, 0.78, 11.945], [5.598, 9.187, 6.467], [9.951, 8.846, 11.747], [0.24, 7.899, 6.021], [0.824, 8.345, 10.97], [7.882, 3.039, 22.525], [8.612, 4.609, 17.264], [2.445, 6.502, 20.401], [8.426, 7.794, 15.937], [7.881, 10.04, 22.525], [4.043, 1.285, 23.022], [1.173, 4.933, 20.429], [1.378, 6.534, 24.117], [7.925, 1.287, 24.482], [10.41, 6.536, 22.723], [10.409, 3.036, 22.725], [7.838, 2.862, 20.416], [2.672, 4.785, 24.493], [1.378, 3.034, 24.118], [1.312, 8.257, 20.646], [3.771, 6.552, 18.805], [6.575, 1.145, 20.688], [7.925, 4.786, 24.48], [6.632, 3.034, 24.112], [3.842, 8.208, 20.874], [9.295, 4.785, 23.009], [2.228, 3.103, 20.402], [4.827, 4.726, 18.87], [7.913, 10.095, 20.372], [0.232, 1.285, 24.538], [0.636, 4.872, 16.795], [6.108, 3.321, 19.579], [5.486, 1.284, 24.543], [5.492, 6.63, 15.127], [4.326, 10.02, 19.112], [1.378, 10.034, 24.118], [0.231, 4.786, 24.539], [2.632, 6.538, 22.536], [6.19, 6.126, 19.542], [10.352, 4.978, 18.547], [8.724, 4.732, 20.685], [5.058, 1.45, 19.341], [10.408, 10.034, 22.726], [1.244, 6.638, 18.521], [1.308, 1.12, 20.239], [5.156, 10.034, 22.73], [6.632, 6.533, 24.111], [2.672, 1.288, 24.494], [5.485, 8.283, 24.543], [5.139, 8.068, 19.135], [9.295, 1.285, 23.01], [1.745, 9.556, 18.544], [2.63, 3.039, 22.534], [7.883, 6.538, 22.524], [7.891, 6.658, 20.401], [9.487, 10.033, 18.985], [2.673, 8.287, 24.491], [4.044, 8.284, 23.02], [6.702, 8.463, 20.325], [1.719, 6.456, 16.416], [5.485, 4.784, 24.542], [7.924, 8.286, 24.479], [9.144, 8.332, 20.876], [2.644, 9.96, 20.354], [0.06, 8.298, 19.092], [0.231, 8.283, 24.54], [5.156, 3.034, 22.73], [6.99, 0.033, 18.457], [6.632, 10.033, 24.112], [9.296, 8.284, 23.009], [2.508, 9.933, 15.511], [3.733, 1.307, 20.902], [0.471, 0.917, 17.184], [5.156, 6.534, 22.728], [4.043, 4.784, 23.021], [2.63, 10.041, 22.535], [3.728, 4.792, 20.843], [9.21, 6.73, 18.887], [6.666, 8.092, 15.568], [9.173, 1.285, 20.909], [1.421, 9.961, 16.828], [2.528, 2.676, 12.203], [3.266, 5.238, 16.248], [4.606, 8.536, 13.425], [0.445, 8.415, 16.72], [4.88, 4.929, 15.339], [5.314, 1.67, 17.221], [5.511, 4.421, 17.059], [8.369, 3.824, 15.64], [10.369, 9.542, 14.196], [2.584, 7.431, 14.881], [6.498, 10.025, 15.556], [3.59, 2.997, 18.939], [5.88, 8.081, 17.306], [0.641, 3.116, 18.98], [9.988, 8.182, 15.225], [0.176, 6.59, 14.793], [10.356, 1.343, 18.878], [4.054, 4.32, 13.683], [6.85, 0.834, 16.81], [8.121, 1.978, 15.958], [2.824, 8.989, 13.853], [9.723, 4.186, 14.372]]}, "structure_after_r2SCAN": {"cell_angstrom": [10.5, 10.5, 30.0], "elements": "O O O O O O Si O Si Si Si O O O O O Si Si Si O O O O O O Si Si Si O O O Si O O O O Si O O O O Si O O O O Si Si O O Si Si O O Si O O O O O Si Si Si Si O O O Si O O O Si O O Hf O O Hf O Hf O O O Hf O Hf O O O O Hf O Hf Hf Hf Hf O O O O O O Hf O O O Hf O Hf O O O O Hf O O Hf Hf O O O Hf O O Hf O Hf O O O Hf Hf O O O Hf Hf O O O O Hf O O O Ta O Al O O O O Ta O O Ta O O O O O O Al O Ta O Ta O Ta O", "tags": "10111001101101000101001001100010000101111001000010001111001111100101010121112212222122111221211121121122211112112222121221122112211122122111222111111111111111111111111111", "positions_angstrom": [[7.988, 2.757, 9.888], [5.072, 6.774, 6.755], [5.404, 6.268, 10.282], [7.569, 4.614, 11.629], [6.948, 3.578, 14.726], [7.881, 7.636, 6.418], [1.552, 8.604, 6.76], [6.06, 8.508, 11.114], [4.469, 5.02, 9.936], [4.148, 9.952, 6.592], [10.227, 10.003, 12.756], [3.302, 4.779, 11.03], [2.979, 3.093, 6.662], [1.0, 0.431, 12.297], [3.766, 5.393, 8.484], [9.77, 1.144, 8.849], [4.413, 2.364, 6.893], [6.205, 8.801, 12.674], [8.202, 1.289, 9.253], [5.519, 3.763, 10.134], [1.189, 4.68, 8.244], [5.832, 3.13, 6.585], [2.167, 8.334, 12.038], [2.469, 7.542, 7.624], [9.342, 5.638, 5.696], [0.137, 5.128, 13.511], [2.571, 0.892, 12.011], [9.357, 4.074, 6.143], [6.7, 7.83, 8.609], [0.802, 9.751, 7.624], [0.929, 6.866, 10.114], [0.252, 5.694, 9.105], [4.373, 0.968, 6.045], [9.897, 6.681, 8.104], [2.63, 5.498, 6.162], [8.051, 6.874, 10.56], [3.447, 0.871, 9.046], [8.938, 0.505, 12.623], [0.955, 9.634, 9.994], [6.798, 2.193, 12.031], [8.658, 1.399, 18.325], [7.42, 2.819, 6.865], [1.883, 1.278, 8.863], [1.629, 4.758, 13.051], [0.444, 3.66, 6.055], [4.423, 2.023, 8.482], [1.805, 4.212, 6.787], [0.62, 0.262, 8.863], [7.378, 8.014, 13.43], [3.784, 10.035, 8.185], [9.432, 7.019, 6.564], [6.34, 7.835, 7.032], [6.398, 10.38, 12.765], [9.751, 4.878, 10.064], [6.569, 7.35, 10.13], [9.718, 5.877, 12.429], [8.34, 2.939, 5.457], [7.462, 1.465, 7.798], [3.391, 0.122, 13.136], [3.465, 0.601, 10.645], [6.892, 3.351, 10.903], [8.775, 5.572, 11.165], [2.927, 4.005, 12.416], [3.541, 6.37, 7.21], [8.438, 3.956, 7.541], [7.645, 0.26, 10.359], [2.795, 9.296, 5.887], [7.478, 0.722, 11.952], [5.598, 9.187, 6.467], [10.098, 8.677, 11.797], [0.24, 7.899, 6.021], [0.945, 8.297, 10.93], [8.083, 2.47, 22.254], [8.881, 3.942, 17.109], [2.671, 5.989, 20.13], [8.512, 7.387, 15.8], [8.082, 9.472, 22.254], [4.244, 0.717, 22.751], [1.415, 4.403, 20.076], [1.579, 5.966, 23.846], [8.126, 0.719, 24.211], [10.611, 5.968, 22.452], [10.61, 2.468, 22.454], [8.044, 2.305, 20.143], [2.874, 4.216, 24.222], [1.579, 2.466, 23.847], [1.521, 7.716, 20.402], [4.004, 6.032, 18.587], [6.777, 0.611, 20.468], [8.126, 4.218, 24.209], [6.833, 2.465, 23.841], [4.058, 7.678, 20.605], [9.496, 4.217, 22.738], [2.405, 2.556, 20.139], [5.039, 4.201, 18.672], [8.066, 9.512, 20.11], [0.433, 0.716, 24.267], [0.949, 4.37, 16.502], [6.292, 2.819, 19.445], [5.687, 0.715, 24.272], [5.958, 6.096, 14.681], [4.464, 9.502, 18.853], [1.579, 9.465, 23.847], [0.432, 4.218, 24.268], [2.833, 5.97, 22.265], [6.448, 5.616, 19.176], [10.608, 4.474, 18.235], [8.921, 4.162, 20.438], [5.284, 0.884, 19.111], [10.609, 9.466, 22.455], [1.484, 6.181, 18.229], [1.494, 0.602, 20.003], [5.357, 9.466, 22.459], [6.833, 5.965, 23.84], [2.874, 0.72, 24.223], [5.686, 7.715, 24.272], [5.366, 7.566, 18.857], [9.496, 0.717, 22.739], [1.869, 9.117, 18.337], [2.831, 2.471, 22.264], [8.084, 5.97, 22.254], [8.104, 6.086, 20.125], [9.621, 9.451, 18.698], [2.874, 7.719, 24.22], [4.246, 7.716, 22.749], [6.89, 7.86, 20.145], [1.885, 6.066, 16.121], [5.686, 4.216, 24.272], [8.125, 7.718, 24.208], [9.351, 7.767, 20.602], [2.843, 9.427, 20.11], [0.252, 7.756, 18.856], [0.432, 7.715, 24.269], [5.357, 2.466, 22.459], [7.038, -0.71, 18.321], [6.833, 9.465, 23.841], [9.497, 7.716, 22.738], [2.778, 9.612, 15.435], [3.92, 0.764, 20.652], [0.638, 0.475, 16.958], [5.358, 5.965, 22.457], [4.244, 4.216, 22.75], [2.831, 9.472, 22.264], [3.925, 4.244, 20.598], [9.441, 6.168, 18.625], [6.787, 7.733, 15.322], [9.377, 0.727, 20.63], [1.566, 9.522, 16.625], [2.497, 2.499, 12.109], [3.549, 5.11, 15.85], [4.94, 8.392, 13.625], [0.596, 8.002, 16.536], [5.146, 4.508, 15.054], [5.857, 1.326, 17.125], [5.564, 3.978, 16.83], [8.624, 3.292, 15.404], [10.372, 9.333, 14.242], [2.574, 7.181, 14.561], [6.828, 9.674, 15.533], [3.758, 2.443, 18.689], [5.798, 7.59, 16.935], [0.579, 2.569, 18.825], [10.055, 7.842, 15.098], [0.217, 6.234, 14.704], [10.524, 0.737, 18.669], [4.191, 3.998, 13.442], [7.362, 0.4, 16.803], [8.554, 1.46, 15.666], [3.074, 8.781, 13.75], [9.864, 3.812, 14.072]]}, "run_times": ["melt and quench of 2 cells with the learned potential PET-MAD, 64 runs (170 atoms): 2,696 to 5,265 s each on 4 vCPUs (AMD EPYC, Intel Xeon).", "r²SCAN relaxation, 128 runs (170 atoms): 122 to 1,030 s each on 16 vCPUs (AMD EPYC, Intel Xeon).", "HSE06 single point, 4 runs (170 atoms): 577 to 1,175 s each on 16 vCPUs (Intel Xeon)."]}